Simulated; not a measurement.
{"formula": "AgRu2(P2O7)2", "space_group": "P-1", "property": "lattice thermal conductivity", "of": {"temperature_K": 300}, "method": {"name": "the phonons' Boltzmann equation with three-phonon, four-phonon and isotope scattering but none by electrons or spins, and wave-like tunnelling between branches, on forces from r²SCAN", "program": "The DFT code, and phono3py 4.13, with our own scripts for the force constants, the four-phonon rates and the isotopes' scattering", "known_error": "In our test on six metals, against the lattice's part in published calculations that have the electrons' scattering, three came within 15% and three were about 2 to 4 times too high, and four carbides and nitrides that we checked for their high values were 4 to 9 times too high. Our first tests had four-phonon rates from the quartic constants alone. With this record's method, on r²SCAN's or r²SCAN+rVV10's forces from the DFT code, 68 crystals' conductivities near 300 K lay a median of 12% above their measured values, and missed them by a factor of 1.3 on average. Most of those have no molecular ion. With these four-phonon rates, θ-TaN's comes out at half its measured value."}, "notes": ["The crystal is taken as perfectly ordered, and any mixing of its elements on one kind of site, as in a solid solution, would usually lower the conductivity, and greatly if their masses differ widely.", "The conductivity is a mean over directions, for the perfect lattice as it is at 0 K, whether or not that survives to this temperature.", "The force constants were fitted to the forces in 142 randomly displaced supercells, without the long-range forces of Born charges, which need a gap.", "The forces are those of the ferromagnetic state that was calculated, at 0 K. Heat that the spins carry is left out, and so is their scattering of phonons. That scattering would lower the lattice's part, above all where the spins are disordered.", "In r²SCAN the crystal has no gap, or one of under 0.1 eV. Heat that electrons carry, which is most of a good metal's, is left out, and so is their scattering of phonons. In our test, InAs, InSb and black phosphorus, whose calculated gaps are under 0.1 eV, came within 13% of their measured conductivities. Cu, TiC and θ-TaN came within 15% of the lattice's part in published calculations that have that scattering, but W was 4 times as high. Al was about 2 to 3.5 times as high as published even without it. TiN, HfN, TaC and NbC, which were checked for their high values, were 4 to 9 times as high as published lattice parts.", "The strongest bonds set the cubic forces' share, which says little of a loosely held atom.", "The carriers' medians are weighted by the heat that each mode carries, and that of the free path needn't be the product of the other two. These medians follow whichever modes still carry the heat, so more scattering can raise them.", "Branches are counted from the lowest at each wavevector.", "The phonons' mesh has 315 wavevectors, and a listed mode's share of the heat is that of all its equivalent wavevectors together. The modes nearest Γ also stand for the longer waves that the mesh misses, so their shares, and those of the lowest frequencies, depend on the mesh. The four-phonon rates are sampled at random, so the lifetime and share of a mode that is scattered mostly that way can be far off.", "Tunnelling between branches is in the conductivity, and is left out of the shares of the heat and of the medians.", "The grains' walls are taken to scatter every phonon. The values by axis within one grain have the bulk crystal's tunnelling.", "The heat capacity and the diffusivity too are the vibrations' alone.", "The supercells' electrons are smeared by 0.2 eV, which weakens any anomaly that comes from the Fermi surface.", "Wavevectors q are in the reciprocal axes of the conventional cell.", "The remaining notes are on the crystal's structure and ground state.", "Without a U, r²SCAN can turn an insulating oxide or halide with moments into a metal.", "r²SCAN can give a metal moments that are too large, or that the real one lacks, and can choose the wrong order."], "caution": "Some of these results are doubtful; see the notes after them.", "structure": {"cell": {"a": 4.803, "b": 6.994, "c": 8.002, "alpha": 91.06, "beta": 92.6, "gamma": 105.75}, "sites": [["Ag", "1a", 0, 0, 0], ["Ru", "1b", 0, 0, 0.5], ["Ru", "1e", 0.5, 0.5, 0], ["P", "2i", 0.0212, 0.6266, 0.7547], ["P", "2i", 0.3822, 0.7643, 0.3015], ["O", "2i", 0.1347, 0.3264, 0.0915], ["O", "2i", 0.1182, 0.8033, 0.6473], ["O", "2i", 0.184, 0.9024, 0.3047], ["O", "2i", 0.2043, 0.5453, 0.3524], ["O", "2i", 0.278, 0.5478, 0.801], ["O", "2i", 0.3721, 0.1902, 0.5653], ["O", "2i", 0.4705, 0.7527, 0.1211]], "relaxed_in": "r²SCAN", "starting_structure": "a calculated one from the Open Quantum Materials Database"}, "values": {"conductivity_W_per_m_K": 1.8, "conductivity_by_axis_W_per_m_K": {"a": 2.3, "b": 1.7, "c": 1.5}, "principal_conductivities_W_per_m_K": [1.3, 1.8, 2.3], "isotopically_pure_conductivity_W_per_m_K": 1.8, "conductivity_in_100_nm_grains_W_per_m_K": 1.8, "conductivity_by_axis_within_one_100_nm_grain_W_per_m_K": {"a": 2.2, "b": 1.7, "c": 1.4}, "frequency_below_which_heat_is_carried_in_100_nm_grains_cm-1": {"50%": 136, "90%": 324}, "percent_of_heat_by_the_lowest_three_branches_in_100_nm_grains": 11, "lattice_thermal_diffusivity_mm2_per_s": 0.83, "isochoric_heat_capacity_MJ_per_m3_K": 2.19, "heat_carriers": {"median_free_path_nm": 2.9, "median_speed_km_per_s": 2.0, "median_lifetime_ps": 1.5, "percent_of_heat_capacity_that_carries_half_the_heat": 7.9}, "frequency_below_which_heat_is_carried_cm-1": {"50%": 134, "90%": 321}, "percent_of_heat_by_frequency_cm-1": {"0 to 50": 6, "50 to 100": 27, "100 to 150": 25, "150 to 200": 17, "200 to 250": 8, "250 to 300": 7, "300 to 350": 3, "350 to 400": 2, "400 to 450": 2, "over 450": 4}, "percent_of_heat_by_branch": {"1": 0, "2": 2, "3": 10, "4": 9, "5": 11, "6": 7, "7 to 63": 62}, "modes_that_carry_the_most_heat": [{"branch": 5, "at": "q = (1/9, 0, 0)", "equivalent_wavevectors": 2, "frequency_cm-1": 52, "speed_km_per_s": 5.8, "lifetime_ps": 1.8, "percent_of_heat": 0.8}, {"branch": 5, "at": "q = (1/9, −1/7, 0)", "equivalent_wavevectors": 2, "frequency_cm-1": 61, "speed_km_per_s": 6.2, "lifetime_ps": 1.6, "percent_of_heat": 0.8}, {"branch": 5, "at": "q = (1/9, 1/7, 0)", "equivalent_wavevectors": 2, "frequency_cm-1": 67, "speed_km_per_s": 5.4, "lifetime_ps": 2.0, "percent_of_heat": 0.6}, {"branch": 4, "at": "q = (0, 0, 1/5)", "equivalent_wavevectors": 2, "frequency_cm-1": 38, "speed_km_per_s": 4.9, "lifetime_ps": 1.4, "percent_of_heat": 0.5}, {"branch": 3, "at": "q = (1/9, 0, 0)", "equivalent_wavevectors": 2, "frequency_cm-1": 30, "speed_km_per_s": 3.7, "lifetime_ps": 2.8, "percent_of_heat": 0.5}, {"branch": 6, "at": "q = (2/9, 1/7, 2/5)", "equivalent_wavevectors": 2, "frequency_cm-1": 105, "speed_km_per_s": 3.9, "lifetime_ps": 3.3, "percent_of_heat": 0.4}, {"branch": 2, "at": "q = (0, 0, 1/5)", "equivalent_wavevectors": 2, "frequency_cm-1": 27, "speed_km_per_s": 3.1, "lifetime_ps": 2.7, "percent_of_heat": 0.4}, {"branch": 5, "at": "q = (1/9, 1/7, −1/5)", "equivalent_wavevectors": 2, "frequency_cm-1": 66, "speed_km_per_s": 4.2, "lifetime_ps": 2.3, "percent_of_heat": 0.4}], "heat_capacity_weighted_anharmonic_linewidth_percent_of_frequency": 5.0, "that_linewidth_without_four_phonon_scattering_percent": 2.0, "cubic_forces_at_classical_thermal_displacements_percent_of_harmonic": 14, "four_phonon_percent_of_heat_carrying_phonons_scattering": 25, "tunnelling_percent_of_conductivity": 21}, "ground_state": {"method": "r²SCAN", "program": "dft", "energy_above_hull_meV_per_atom": 0, "magnetic_order": "ferromagnetic"}, "notes_on_the_results": {"notes": ["The isotopes' scattering is by Tamura's formula, with each atom's density of modes from our own sum over 15,873 wavevectors, in place of phono3py's widths.", "The four-phonon rates are our own sum of the golden rule. Beside the quartic constants, their amplitude has the cubic ones in second order, which cancel much of the quartic term where stiff bonds swing. Here four-phonon scattering still gives much of the mean linewidth. Small errors in the fitted constants can spoil that cancellation, so the linewidth may be too high, and the conductivity too low.", "Resonances, which the three-phonon rates already count, are subtracted from the four-phonon ones, and a rate that then falls below zero is set to zero.", "The direction of the lowest principal value lies 30° from c.", "The conductivity would be 53% higher without four-phonon scattering, and 1% lower in the relaxation-time approximation. The rise without four-phonon scattering is more than those collisions' share suggests, partly since it rests on modes with little other scattering, which are sampled coarsely.", "Our own correction for the longest sound waves, which phono3py's mesh samples poorly, gives 3% of the conductivity.", "Tunnelling isn't calculated again for the mean values without four-phonon scattering, with one isotope of each element and in grains, but is held at 0.38 W/(m K).", "By the fitted force constants, the lowest optical mode at Γ is 20 cm⁻¹, moving the atoms mostly along a, with 83% of its kinetic energy on Ag; and the lowest mode of the waves that double the cell, at q = (0, 1/2, 0), is 18 cm⁻¹, moving the atoms mostly along a, with 99% of its kinetic energy on Ag. Under 40 cm⁻¹ the fit can be off by tens of cm⁻¹, and can hide a weak instability.", "At 300 K its phonons are strongly damped. Heat then also shifts their frequencies, which is left out, and can change the value by a third or more.", "In its harmonic spectrum, by frozen waves, a mode at Γ or on the zone's boundary is too soft, beside the calculation's noise, to be sure of its frequency or that it's real.", "The remaining notes are on the crystal's structure and ground state.", "The ground state leaves out spin–orbit coupling, which is strong on Ru, and can change or remove the moments, and with them the order and any gap."]}, "run_times": {"this_property": ["Drawing of randomly displaced supercells: 3 s on 4 vCPUs (AMD EPYC).", "r²SCAN single point, 146 runs (spin-polarised): from 60 s (63 atoms, 24 k-points) to 6.2 min (105 atoms, 36 k-points) on 16 vCPUs, summing to 5.9 h.", "phono3py and our own script, phonon Boltzmann transport with three-phonon scattering and randomly sampled four-phonon processes, after a fit of force constants to given forces (21 atoms, 315 three-phonon q-points): 24 min on 16 vCPUs (Intel Xeon).", "Together these used 101 vCPU-hours."]}}